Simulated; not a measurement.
{"formula": "CePu2PN5", "space_group": "I4/mcm", "property": "magnetic ground state among collinear orders", "method": {"name": "r²SCAN", "program": "dft", "known_error": "On compounds of Ce, Yb and the actinides in our tests, it told rightly whether a magnet has a net moment or is an antiferromagnet in 29 of 41, and gave moments to 30 of 43 that have no magnetic order."}, "notes": ["The moments are spins alone, and a site's is that within a sphere whose radius is about 0.4 of its atom's shortest bond.", "A label such as N1 counts that element's sites, in the structure's order.", "The values with spin–orbit coupling rest on a further run, with no atom moved and the spins started along c. All the others leave it out. A small change in Ce's spin doesn't show that the coupling matters little.", "The polarisation is averaged over about 0.1 eV.", "r²SCAN leaves the 4f electron of trivalent Ce at the Fermi level, which can make an insulator a metal. A partly filled 4f shell has several states in r²SCAN, and a calculation can end in one that is up to 0.1 eV per atom above the lowest.", "A partly filled 5f shell has several states in r²SCAN, and a calculation can end in one that is up to 0.1 eV per atom above the lowest, with another gap and another ranking of the magnetic orders. In our tests, r²SCAN's volumes for metals with moments on plutonium ran from 6% too small to 10% too large.", "The moments on plutonium are the spins alone, without the orbital moment, which opposes the spin and is usually as large or larger. The real moments on plutonium, and their order, may be quite different, and in many such metals they vanish. With five 5f electrons plutonium's real moment is about 1 μB at most, and with six it is zero, so a larger spin here doesn't mean a larger real moment.", "r²SCAN can give a metal moments that are too large, or that the real one lacks, and can choose the wrong order.", "The moment on Ce is the spin alone, without the orbital moment, which opposes the spin and is usually larger."], "caution": "Some of these results are doubtful; see the notes after them.", "values": {"magnetic_order": "ferromagnetic", "kind_of_order_is_decided_in_this_method": true, "net_moment_μB_per_formula_unit": 10.0, "magnetisation_T": 1.0, "site_moments_μB": {"Ce": 0.9, "Pu": 4.08, "N1": -0.16, "N2": -0.06}, "spin_polarisation_at_fermi_level_percent": 100, "whole_band_gap_of_the_insulating_spin_eV": 2.41, "with_spin_orbit": {"sizes_of_spin_moments_μB": {"Ce": 0.82, "Pu": 3.9, "N": 0.07}, "net_spin_moment_μB_per_formula_unit": 9.66}, "without_it_on_the_same_k_points": {"sizes_of_spin_moments_μB": {"Ce": 0.9, "Pu": 4.08, "N": 0.08}, "net_spin_moment_μB_per_formula_unit": 10.0}, "list_of_orders": [{"order": "parallel spins", "energy_meV_per_magnetic_atom": 0}, {"order": "spins opposed in none of the Pu–Pu pairs at 3.35 Å, none at 3.42 Å, none at 4.83 Å, all at 5.54 Å and all at 5.88 Å", "energy_meV_per_magnetic_atom": 6.1}, {"order": "spins opposed in none of the Pu–Pu pairs at 3.35 Å, half at 3.42 Å, all at 4.83 Å, half at 5.54 Å and all at 5.88 Å", "energy_meV_per_magnetic_atom": 15.1}, {"order": "spins opposed in none of the Pu–Pu pairs at 3.35 Å, half at 3.42 Å, all at 4.83 Å, half at 5.54 Å and none at 5.88 Å", "energy_meV_per_magnetic_atom": 24}, {"order": "Ce opposed to Pu (0.7 μB on Ce)", "energy_meV_per_magnetic_atom": 87}]}, "structure": {"cell": {"a": 6.579, "c": 10.764}, "sites": [["Ce", "4a", 0, 0, 0.25], ["Pu", "8h", 0.18, 0.68, 0], ["P", "4b", 0, 0.5, 0.25], ["N", "4c", 0, 0, 0], ["N", "16l", 0.1367, 0.6367, 0.3475]], "relaxed_in": "r²SCAN", "starting_structure": "a calculated one from the Alexandria database"}, "ground_state": {"method": "r²SCAN", "program": "dft", "energy_above_hull_meV_per_atom": 0}, "notes_on_the_results": {"notes": ["By their coarse meshes of k-points, the list's energies can be several meV off.", "The pairs of Pu spins that N bridges at over 140° are Pu–N–Pu at 4.83 Å (180°).", "This is the lowest state found from 14 collinear starts. The list's distances and energies, per Ce or Pu atom, are from rougher runs with fewer k-points, on the structure relaxed from parallel spins. With the two compared states relaxed and with the full k-points, the best other state lies 5.4 meV per Ce or Pu atom higher. The list leaves out further states, from +24 up.", "It is a half-metal, with its gap in the minority spin. DFT can miss strong correlation in the 5f bands of plutonium, so the real states at the Fermi level may be quite different.", "Spin–orbit coupling takes the ground state's density of states at the Fermi level from 0.49 to 1.13 per eV per atom. So large a change may come from a sharp peak, and is then unreliable."]}}